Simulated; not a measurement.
{"material": "amorphous SiO₂/largely crystalline HfO₂ with an oxide layer of 50% Ba and 50% Mg, at 10.9×10¹⁴ cations/cm²", "family": "thinner and thicker dipole layers between amorphous silica and largely crystalline hafnia", "design": {"dopant": "Ba", "codopant": "Mg", "share": 50, "cations": 12}, "added_cations_1e14_per_cm2": {"Ba": 5.44, "Mg": 5.44}, "method": "Learned potentials made this structure. NEP89 quenched the two films, and PET-MAD relaxed them, and then, with every mass set to 25 u, melted the middle of the stack at 5000 K, held it at 3200 K for 4.5 ps, cooled it to 1400 K in 9 ps and then to 100 K, and relaxed it. r²SCAN in our DFT code at 500 eV (PAW, Γ point, dipole correction) then relaxed it for up to 12 steps, towards 0.12 eV/Å. Atoms tagged 0 stayed where the potentials put them, and those tagged 2 moved as one body. The undoped stacks' and crystalline oxides' values were calculated beforehand in our DFT code, with the same PAW files. A threshold shift is the vacuum step of a blank, which is the same stack with a layer of HfO₂, less this stack's. The blank's layer has as many cations as this one. What HSE06 adds to the blank is taken from a blank with eight. No cell was tested for whether bonds still join the silica to the hafnia.", "check_against_measurements": {"summary": "At these doses this method failed its check, on La, Al and Y. With 4 cations their shifts from the blank were 0.165 V off (root mean square), where predicting no shift gives 0.166, and with 12 they were 0.37 V off, against 0.29. From the stack with no layer, which wasn't the check's zero, they were 0.05 and 0.20 V off. At both doses the three came out in the measured order, and differences between them were 0.04 and 0.31 V off, against 0.26 and 0.47 for predicting none. The measured values were interpolated or scaled from other doses. The other elements, and the gap, thickness and energy, are unchecked.", "properties": {}}, "limits": "There is no silicon channel, gate metal or fixed charge, and the layer was put at the interface by hand. The potentials have no explicit long-range electrostatics. PET-MAD's energies favour large dipoles more than r²SCAN's do, so it probably exaggerates differences between layers. The slab's free faces can set its gap. The melt's height is fixed by an assumed volume for each oxide, which the added thickness mostly repeats.", "zero_of_the_shifts": "The blank only adds HfO₂ to HfO₂, which should shift nothing, yet its vacuum step lies 0.41 ± 0.05 V from that of the stack with no layer, for an unknown cause. So the zero of these shifts is unsure by about that much, and those from the blank were mostly more negative than the measured ones.", "cells": 127, "threshold_shift_V": {"mean": -1.386, "standard_error": 0.094}, "added_thickness_angstrom": {"mean": 3.462, "standard_error": 0.022}, "slab_gap_r2SCAN_plus_HSE06_opening_eV": {"mean": 4.54, "standard_error": 0.045}, "energy_per_cation_from_crystalline_oxide_eV": {"mean": -0.653, "standard_error": 0.02}, "single_cells_shifts_V": [-2.34, 1.01, -0.98, -0.3, -2.89, 0.21, -1.49, -1.12, -3.4, -1.1, -1.61, -1.58, 0.22, -1.84, -0.48, -2.16, -3.76, -1.4, -0.69, -0.54, 0.27, -3.47, 0.72, -1.63, -3.55, -1.15, -2.59, -0.53, -2.27, -1.31, -0.49, 1.05, -2.0, -0.86, -1.78, -0.81, -3.07, -1.26, -1.65, -3.2, -3.01, -2.07, -1.94, -1.47, -2.44, -1.13, 0.22, 0.97, -0.34, -0.22, -1.88, -3.96, -0.13, -0.39, -0.62, -1.61, -1.34, -0.61, -1.44, -2.28, -1.4, -1.62, -2.25, -1.05, -2.03, -1.25, -1.98, -2.4, -0.59, -2.75, -0.86, -0.67, 0.28, -0.02, -0.18, -2.31, -2.39, -0.81, -2.11, -1.87, -2.39, -2.05, 0.23, -2.18, -1.42, 0.13, -1.98, -0.44, -0.8, -0.35, -1.75, -0.94, -2.39, -1.92, -2.12, -3.56, -1.6, -2.47, -2.31, -0.69, -0.93, -0.74, -2.48, -1.39, -2.17, -1.89, -0.54, -0.82, -1.42, -0.69, -1.39, -1.37, -2.5, -2.09, 0.2, -1.15, -0.31, -1.33, -1.92, -0.74, -0.98, -0.58, -1.82, -2.38, -2.59, 0.54, -1.81], "report": "Means over 127 cells, each ± its standard error. Learned potentials melted, quenched and relaxed them, and r²SCAN relaxed their middles further.\nLeft out: 1 because an atom of the melt reached an outer face.\nThreshold shift from the blank: −1.39 ± 0.09 V. Single cells scatter by 1.05 V, with quartiles of −2.11, −1.40 and −0.64 V.\nThat is a dipole of −0.34 ± 0.02 D for each added cation, counted positive where the hafnia's side is positive.\nFrom the stack with no layer, the shift would be −0.98 ± 0.09 V. At this dose that zero came nearer the measurements, on the three elements that were compared.\nFormal ionic charges on the same atoms, with no electronic screening, would give −1.87 ± 0.37 V from the blank.\nIn 4 of the cells, HSE06 at fixed atoms moves the shift by −0.02 ± 0.04 V. That isn't included.\nNo measured shift was compared for Ba.\nMeasured with Mg alone, in other stacks: −0.2 V (Ritzenthaler et al., ICICDT 2015) and −0.5 V (Sato et al., VLSI Symposium 2008), both at unknown doses.\nBa: effective coordination number 5.5, with Ba–O bonds of 2.71 Å. Of its oxygens, 57% also bind Si and 47% Hf. Its depths have a standard deviation of 2.4 Å.\nMg: effective coordination number 4.2, with Mg–O bonds of 2.01 Å. Of its oxygens, 50% also bind Si and 51% Hf. Its depths have a standard deviation of 2.7 Å.\nAgainst the stack with no layer, Si–O–Si bridges change by −3.2 ± 0.2 a cell, and oxygens on just one Si by +6.6 ± 0.4. Against the blank, whose HfO₂ itself opens about two bridges, they change by −0.9 ± 0.2 and +1.9 ± 0.4.\nThickness added to the stack with no layer: +3.46 ± 0.02 Å. The melt was held 3.50 Å taller, by an assumed 32.2 Å³ for each added cation with its oxygen, so this thickness mostly repeats an input.\nGap of the whole slab: 4.54 ± 0.04 eV, against 5.10 in the blank. It is r²SCAN's mean of 3.58 eV, plus the 0.96 eV that HSE06 adds in 4 of the cells.\nIn r²SCAN the highest filled state lies 94% on O, with 27% in the two unmelted outer layers. In r²SCAN the lowest empty state lies 57% on O, 17% on Hf, 13% on Si, 9% on Ba, with 47% in the two unmelted outer layers. A state's shares are as our DFT code divides it among the atoms, and another division would give other shares.\nEnergy to take in a cation from BaO (space group 225, relaxed in r²SCAN in VASP) and MgO (space group 225, relaxed in r²SCAN in VASP): −0.65 ± 0.02 eV. It includes what the fast quench leaves in the glass.\nThe blank's layer has as many cations as this one. What HSE06 adds to the blank is taken from a blank with eight. No cell was tested for whether bonds still join the silica to the hafnia.\nr²SCAN's root mean square force on the melted atoms was 0.29 eV/Å before it relaxed them. The largest force left in a cell has a median of 0.10 eV/Å, and is at most 0.87.", "run_times": ["melt and quench of 2 cells with the learned potential PET-MAD, 64 runs (168 atoms): 2,081 to 5,093 s each on 4 vCPUs (AMD EPYC, Intel Xeon).", "r²SCAN relaxation in our DFT code, 127 runs (168 atoms): 87 to 958 s each on 16 vCPUs (AMD EPYC, Intel Xeon).", "HSE06 single point in our DFT code, 4 runs (168 atoms): 447 to 773 s each on 16 vCPUs (AMD EPYC, Intel Xeon)."]}